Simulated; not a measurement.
{"property": "binding energies and charge levels of a defect pair", "host": "bulk 2H-MoS₂", "formula": "MoS2", "space_group": "P6_3/mmc", "defect": "W on a site of Mo next to an interstitial H", "symbol": "W_Mo–H_i", "method": "The defects' values and the gaps are calculated by DFT, and not measured. The main ones are the hybrid HSE06's, with r²SCAN's beside them where those were obtained. The program is the DFT code, a plane-wave PAW code, at 420 eV, with one mean-value k-point in each supercell. In every functional the cell is held at the measured lattice, and the host's sites and the distances between them are r²SCAN's. At each charge r²SCAN relaxed many starts in the small cell (sites, bonds made or broken, spins and random moves), and the best of those in the main cell. HSE06 then relaxed the best few at the charges that might be stable, with further starts where a carrier might settle on one atom. Charged cells have Kumagai and Oba's correction (Phys. Rev. B 89, 195205), by our own code, with the static permittivity. Band edges are the perfect crystal's in the same functional, a hybrid's from a coarse mesh plus r²SCAN's change to a fine one, and they aren't shifted to the measured gap. As a check of the size, r²SCAN's lowest structures were relaxed again in the large cell. There is no spin–orbit coupling, dispersion term or vibrational energy. Each run's spin is collinear and fixed. Open shells with no net spin were tried only on dangling bonds in a covalent crystal, or where some moments had turned over by themselves. Holes on separate anions were mostly tried only with parallel spins, so their net spin is undecided.", "known_error": "Against 60 measured levels of pairs, most of them in Si and none a deep one in an oxide, this method's HSE06 missed by 0.09 eV on average and by at most 0.42, so close levels or spins may be in the wrong order, and 14 of the 60 came out metastable or at or beyond a band's edge. Against 18 measured binding energies HSE06 missed by 0.21 eV on average and by at most 0.74, nearly always binding too strongly. Other functionals' values weren't checked against measurements. Levels in wide-gap oxides and nitrides are probably less sure, since they move with the share of exact exchange. The large cell moved about 95% of r²SCAN's levels and bindings by 0.09 eV or less, though it tends to move a layered host's further. Searching 61 defects again, with three times the random moves, found a lower state in HSE06 for 5 of them, by 0.2 to 0.5 eV, and at 7 of 183 stable charges.", "definitions": "The two parts are nearest neighbours of their kinds of site, and an interstitial lies beside its partner or on an atom beside it. A binding energy is the separate parts' energy less the pair's, so it's positive where they attract. At a fixed charge the parts share it in the cheapest way that their counted states allow, which may leave a hole (h⁺) or an electron (e⁻) to the crystal. At a given Fermi level each has its own stable charge, and electrons come and go at that level. A neutral defect is the lowest of its neutral state and its charged ones with their carriers given to the crystal, at the band's edge or self-trapped. Each charge has the lowest sites, shape and spin that were found for it, so a level may join states on unlike sites. Levels are thermodynamic. Stable charges, structures and unlabelled values are HSE06's. A level at or just beyond an edge is of a localised state, and may lie inside the real gap, above all where HSE06's is too narrow. Another functional's values are for the same charges, from its own valence band, and may lie outside its own gap. They're left out where no such state was obtained in it, or its lowest isn't counted. A state isn't counted if a carrier has over 30% of its weight spread on the far half of the atoms, so shallow, hydrogen-like levels are missing, and such a donor or acceptor shows as charged across the gap. Nor is one in which the host breaks down at an extreme charge, by joining its anions with more holes than the parts bring or by further atoms leaving their sites, though most that have a milder charge's shape do count, as do most pairs with v_O at +2. Such states weren't searched in full. A state's energy is its cell's less the perfect cell's, with its electrons exchanged at the valence band's top and no reservoir for its atoms. Its nearest atoms are in Å from its middle. An atom's moment is the spin in its share of the cell, which can be a neighbour's dangling bond's. A small v is a vacancy.", "notes_with_values_in_HSE06_unless_they_name_another_method": [], "band_gap_eV": {"HSE06": 1.44, "r2SCAN": 1.0}, "binding_energies": {"at_fixed_charge": [{"reaction": "W_Mo(0) + H_i(+1) → W_Mo–H_i(+1)", "binding_eV": {"HSE06": -0.05, "r2SCAN": -0.04, "r2SCAN_in_the_large_cell": -0.04}}, {"reaction": "W_Mo(0) + H_i(0) → W_Mo–H_i(0)", "binding_eV": {"HSE06": -0.03, "r2SCAN": -0.03, "r2SCAN_in_the_large_cell": -0.03}}, {"reaction": "W_Mo(0) + H_i(-1) → W_Mo–H_i(-1)", "binding_eV": {"HSE06": -0.04, "r2SCAN": -0.04, "r2SCAN_in_the_large_cell": -0.05}}], "by_fermi_level_in_HSE06": [{"fermi_level": "the valence band's top", "reaction": "W_Mo(0) + H_i(+1) → W_Mo–H_i(+1)", "binding_eV": {"HSE06": -0.05}}, {"fermi_level": "mid-gap", "reaction": "W_Mo(0) + H_i(+1) → W_Mo–H_i(+1)", "binding_eV": {"HSE06": -0.05}}, {"fermi_level": "the conduction band's bottom", "reaction": "W_Mo(0) + H_i(-1) → W_Mo–H_i(-1)", "binding_eV": {"HSE06": -0.04}}], "between_neutral_defects_in_HSE06": {"binding_eV": {"HSE06": -0.03}, "with_their_carriers_in_the_crystal": []}}, "stable_charges_in_HSE06": [1, 0, -1], "charge_transition_levels": [{"transition": "(+1/0)", "above_valence_band_eV": {"HSE06": 0.93, "r2SCAN": 0.65, "r2SCAN_in_the_large_cell": 0.65}, "below_conduction_band_in_HSE06_eV": 0.5}, {"transition": "(0/-1)", "above_valence_band_eV": {"HSE06": 1.2, "r2SCAN": 0.86, "r2SCAN_in_the_large_cell": 0.85}, "below_conduction_band_in_HSE06_eV": 0.24}], "parts_alone": {"W_Mo": {"stable_charges_in_HSE06": [0], "charge_transition_levels": []}, "H_i": {"stable_charges_in_HSE06": [1, 0, -1], "charge_transition_levels": [{"transition": "(+1/0)", "above_valence_band_eV": {"HSE06": 0.95, "r2SCAN": 0.66, "r2SCAN_in_the_large_cell": 0.66}, "below_conduction_band_in_HSE06_eV": 0.49}, {"transition": "(0/-1)", "above_valence_band_eV": {"HSE06": 1.19, "r2SCAN": 0.85, "r2SCAN_in_the_large_cell": 0.83}, "below_conduction_band_in_HSE06_eV": 0.25}]}}, "states": [{"method": "HSE06", "charge": 1, "stable_for_fermi_levels_eV": [0.0, 0.93], "net_spin_μB": 0, "structure": "One W lies on a 6-fold site of Mo, with 6 S at 2.37 to 2.40 Å. One H lies between the sites, with 1 S at 1.36 Å. Those two atoms are 3.34 Å apart.", "energy_eV": {"HSE06": -5442.82}, "of_which_Kumagai_Oba_correction_eV": 0.16, "nearest_atoms": ["W -0.79 0.45 -1.40", "H 0.79 -0.45 1.40", "S 0.84 -0.49 0.04", "S -0.75 2.27 -2.94", "S -2.34 -0.49 -2.94", "S -2.34 -0.49 0.15", "S -0.75 2.28 0.15", "S 0.84 -0.49 -2.89", "S -0.74 0.40 3.24", "S 2.43 0.40 3.24", "S 0.84 -2.35 3.24", "Mo -3.92 0.43 -1.40", "Mo -2.33 3.18 -1.40", "Mo 0.85 3.17 -1.40", "Mo -2.32 -2.32 -1.40", "Mo 2.48 0.46 -1.39", "Mo 0.84 -2.38 -1.39"], "next_state_found": {"method": "HSE06", "higher_by_eV": {"HSE06": 0.15}, "net_spin_μB": 0, "structure": "One H lies between the sites, with 2 Mo at 1.84 Å and 1 W at 1.87 Å. One W lies on a 6-fold site of Mo, with 1 H at 1.87 Å and 6 S at 2.38 to 2.42 Å. Those two atoms are 1.87 Å apart."}}, {"method": "HSE06", "charge": 0, "stable_for_fermi_levels_eV": [0.93, 1.2], "net_spin_μB": 1, "structure": "One W lies on a 6-fold site of Mo, with 6 S at 2.38 to 2.42 Å and 1 H at 3.07 Å. One H lies between the sites, with 1 S at 1.38 Å. Those two atoms are 3.07 Å apart. Its largest moments, in μB, are 0.68 on Mo, 0.11 on H and 0.10 on S.", "energy_eV": {"HSE06": -5441.885}, "of_which_Kumagai_Oba_correction_eV": 0, "nearest_atoms": ["W -0.32 0.73 -1.31", "H 0.32 -0.73 1.31", "S 1.17 -0.24 0.33", "S -1.92 -0.19 0.21", "S -1.89 -0.18 -2.86", "S -0.31 2.58 0.22", "S 1.28 -0.18 -2.83", "S -0.31 2.56 -2.86", "S -0.32 -2.95 0.21", "S -0.31 0.73 3.32", "S 1.28 -2.02 3.32", "Mo 1.26 -2.03 -1.30", "Mo -3.48 0.74 -1.33", "Mo -1.90 3.48 -1.32", "Mo -1.89 -2.02 -1.33", "Mo 1.28 3.48 -1.32", "Mo 2.91 0.77 -1.40", "S -1.89 -2.01 3.31"], "next_state_found": {"method": "HSE06", "higher_by_eV": {"HSE06": 0.15}, "net_spin_μB": 1, "structure": "One H lies between the sites, with 2 Mo at 1.79 to 2.09 Å and 1 W at 1.84 Å. One W lies on a 6-fold site of Mo, with 1 H at 1.84 Å and 6 S at 2.38 to 2.43 Å. Those two atoms are 1.84 Å apart. Its largest moments, in μB, are 0.70 on Mo and 0.11 on Mo."}}, {"method": "HSE06", "charge": -1, "stable_for_fermi_levels_eV": [1.2, 1.44], "net_spin_μB": 0, "structure": "One W lies on a 6-fold site of Mo, with 6 S at 2.38 to 2.43 Å and 1 H at 3.03 Å. One H lies between the sites, with 1 S at 1.41 Å. Those two atoms are 3.03 Å apart.", "energy_eV": {"HSE06": -5440.685}, "of_which_Kumagai_Oba_correction_eV": 0.103, "nearest_atoms": ["W -0.22 0.79 -1.28", "H 0.22 -0.79 1.28", "S 1.19 -0.21 0.43", "S -1.84 -0.12 0.22", "S -0.25 -2.88 0.22", "S -0.21 2.65 0.22", "S 1.34 -0.12 -2.85", "S -1.79 -0.11 -2.85", "S -0.22 2.62 -2.85", "S 1.37 -1.95 3.32", "S -0.22 0.81 3.32", "Mo 1.33 -1.93 -1.28", "S -1.79 -1.94 3.31", "Mo -1.82 -1.95 -1.32", "Mo -3.40 0.81 -1.33", "Mo -1.81 3.54 -1.32", "Mo 1.38 3.55 -1.33", "Mo 2.98 0.83 -1.45"], "next_state_found": {"method": "HSE06", "higher_by_eV": {"HSE06": 0.21}, "net_spin_μB": 0, "structure": "One H lies between the sites, with 1 S at 1.43 Å. One W lies on a 6-fold site of Mo, with 6 S at 2.35 to 2.78 Å. Those two atoms are 4.21 Å apart."}}], "search": {"charges_tried": [-3, -2, -1, 0, 1, 2, 3], "r2SCAN_relaxations_in_the_small_cell": 332, "r2SCAN_relaxations_in_the_main_cell": 30, "HSE06_relaxations": 12}, "host_crystal": {"lattice": "measured (Physical Review B 65, 0921051, 2002), with the atoms relaxed in r²SCAN", "primitive_cell_Å": ["3.1690 0.0000 0.0000", "-1.5845 2.7444 0.0000", "0.0000 0.0000 12.3240"], "atoms_Å": ["Mo 0.0000 1.8296 3.0810", "Mo 1.5845 0.9148 9.2430", "S 0.0000 1.8296 7.6898", "S 1.5845 0.9148 4.6342", "S 1.5845 0.9148 1.5278", "S 0.0000 1.8296 10.7962"], "static_permittivity_in_r2SCAN_xx_yy_zz": [14.9, 14.9, 6.0], "supercells": {"small": {"atoms": 72, "nearest_image_Å": 11}, "main": {"atoms": 120, "nearest_image_Å": 12.7, "matrix": [[4, 0, 0], [0, -1, -1], [3, 5, 0]], "k_point": [0.23, 0.27, 0.25]}, "large": {"atoms": 240, "nearest_image_Å": 17.6}}}, "run_times": ["search of many r²SCAN relaxations, four at a time, in the small cell, 10 runs (72 to 73 atoms): 771 to 2,030 s each on 16 vCPUs (AMD EPYC).", "r²SCAN relaxation, in the main cell, 31 runs: 59 to 230 s each on 8 vCPUs (AMD EPYC).", "HSE06 band edges, in the primitive cell (6 atoms): 14 s on 32 vCPUs (AMD EPYC).", "r²SCAN band edges, in the primitive cell, 2 runs (6 atoms): 10 s each on 32 vCPUs (AMD EPYC).", "HSE06 relaxation, in the main cell, 13 runs: 6 to 28 s each on one H100.", "r²SCAN relaxation, in the large cell: 50 s on 32 vCPUs (AMD EPYC).", "r²SCAN relaxation, in the large cell, 3 runs: 6 to 8 s each on one H100."]}